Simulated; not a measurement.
{"step": "CH2NH* → CHNH* + H*", "face": "TaSi₂(10-12)", "about": "Part of a network of reactions for the thermal atomic layer deposition of TaSi2 on itself. The slab was cut from the crystal at rev-vdW-DF2's lattice (a = 4.800, c = 6.586 Å), and is 7.6 Å thick, with its lowest 52% of atoms held and Si outermost. In rev-vdW-DF2 it had the lowest surface energy of 24 endings of 6 low-index faces that aren't polar, each in its smallest cell, at chemical potentials midway between those of the film's equilibria with its two neighbouring solids. In rev-vdW-DF2's tests of this slab with Cl, CO and an adatom, a finer k-mesh than the energies' moved an energy of adsorption by up to 0.009 eV (0.6%), a wider cell (where the site was the same) by 0.01 eV (0.7%), and more held layers by 0.06 eV (3.8%), where the percentages are of those energies' mean size.", "method": "Plane-wave PAW DFT in our DFT code. rev-vdW-DF2 made the structures and vibrations, from starts that learned potentials proposed, and r²SCAN+rVV10, optB88-vdW and RPBE are single points on those structures. optB88-vdW is close kin to rev-vdW-DF2, so their agreement shows little, and RPBE has no dispersion, so it binds large fragments too weakly. A star marks what is adsorbed. Each fragment is alone in its cell on a clean face, where a film that grows is crowded and rough. Energies are electronic, with no zero-point energy unless they say so. The slab is Ta27Si60, with its lowest 45 atoms held, in a cell of 1.53 nm² by 22.5 Å, with a dipole correction. Its k-mesh is 2×2 shifted for structures and 3×3 shifted for energies, which are extrapolated from a Gaussian smearing of 0.2 eV. Each energy had a search for lower electronic states. rev-vdW-DF2's also tested for a magnet, and the other methods have spin only where it found one. Wavenumbers are with the slab held still, so by the reduced mass the stretch of a bond to one of its atoms is too low, by up to about half where that atom is much the lighter. Reactants and products are each at their lowest found, and apart, from runs that aren't among those timed here. Free molecules and solids were relaxed in rev-vdW-DF2 too, in cells and meshes of their own, and each method has one cutoff for them and the slab. Atoms count as bonded within 1.22 times the sum of their covalent radii plus 0.1 Å, and hollows of different stacking aren't told apart.", "search": "The learned potential PET-MAD began 18 scans and 40 guesses with the bonds half made, and refined the lowest, which it also tried at 24 other places. Another learned potential climbed from 32 copies of the lowest tops. DFT tried 3 of the lowest paths, and a lower one may exist. Moves between sites and conformers are taken to be faster than the step. One calculator jumped between all these structures, which is the likely cause of any warning on its trajectory's energy.", "known_errors": ["Against 15 barriers of small molecules on Ru, Rh, Ir and NiAl, derived from measurements (three are those of functionals that match molecular beams, one of them RPBE), the mean absolute error was 0.41 eV (46% of the mean size) in rev-vdW-DF2, 0.50 (55%) in r²SCAN+rVV10, 0.35 (39%) in optB88-vdW and 0.16 (18%) in RPBE. On average rev-vdW-DF2 put the 7 from the gas 0.56 eV (77%) too low, the 5 splittings on the surface 0.29 eV (31%) too low and the 3 recombinations 0.28 eV (22%) too high. In rev-vdW-DF2, 29 differences between them of over 0.2 eV (0.87 on average) were 58% off, and 86% had the right sign. So rev-vdW-DF2 missed our pass mark (0.2 eV and 25%, with differences under 50% off and 85% right in sign). RPBE met it. Trends between faces are barely tested. No measured case had a halogen, a precursor or a large ligand, or was on Mo or a silicide.", "A random 162 steps were searched again on PET-MAD alone, about three times as hard and from another seed. In rev-vdW-DF2 its top was over 0.1 eV lower (about 14% of a typical barrier) in 24, and that much higher in 11. Only 10 of the lower ones were converged saddles that lead to the products, and those were at most 0.5 eV lower.", "As a test of the program alone, VASP made r²SCAN+rVV10 single points on the same structures for 1099 steps of smaller fragments without spin. Its barriers differed from our DFT code's by a mean 0.004 eV (0.6% of their mean size), and by at most 0.03."], "outcome": "The top is a saddle that was converged on DFT's forces, with a negative curvature along its mode. DFT relaxations from its two sides gave the structures before and after it. Those could stop at 0.05 eV/Å, so either may be a shelf and no true minimum.", "top_above_the_reactants_eV": {"rev-vdW-DF2": 0.82, "r²SCAN+rVV10": 0.87, "optB88-vdW": 0.96, "RPBE": 0.92, "range": "0.14 eV, 16% of their mean size (0.14 eV without RPBE)"}, "top_above_the_free_molecule_eV": {"rev-vdW-DF2": -1.23, "r²SCAN+rVV10": -1.37, "optB88-vdW": -1.1, "RPBE": -0.27, "range": "1.10 eV, 111% of their mean size (0.27 eV without RPBE)", "signs": "agree"}, "reaction_energy_eV": {"rev-vdW-DF2": 0.11, "r²SCAN+rVV10": 0.09, "optB88-vdW": 0.22, "RPBE": 0.24, "range": "0.15 eV, 91% of their mean size (0.13 eV without RPBE)", "signs": "agree"}, "rates": {"about": "By transition-state theory, at kT/h over the highest in free energy of the top and the two sides, with no tunnelling, diffusion or count of equivalent paths. Where two fragments meet, a constant is per site, and is to be multiplied by both coverages. The adsorbate's atoms vibrate harmonically on a rigid slab, with imaginary modes and those under 50 cm⁻¹ raised to that, which understates the entropy of what is loosely bound.", "°C": [200, 300, 400], "forward": {"rev-vdW-DF2_zero_point_change_to_the_top_eV": -0.16, "rev-vdW-DF2_prefactor_over_the_top_at_300_°C_per_s": "5.6e+12", "log10_rate_constant_per_s": {"rev-vdW-DF2": [5.7, 7.0, 7.9], "r²SCAN+rVV10": [5.2, 6.5, 7.5], "optB88-vdW": [4.2, 5.7, 6.8], "RPBE": [4.7, 6.1, 7.1], "range": [1.5, 1.3, 1.1], "range_without_RPBE": [1.5, 1.3, 1.1]}}, "backward": {"rev-vdW-DF2_zero_point_change_to_the_top_eV": -0.03, "rev-vdW-DF2_prefactor_over_the_top_at_300_°C_per_s": "9.2e+12", "log10_rate_constant_per_s": {"rev-vdW-DF2": [5.7, 7.0, 7.9], "r²SCAN+rVV10": [4.9, 6.3, 7.4], "optB88-vdW": [5.3, 6.6, 7.6], "RPBE": [5.9, 7.2, 8.1], "range": [1.0, 0.9, 0.7], "range_without_RPBE": [0.8, 0.7, 0.5]}}, "from_the_gas": {"about": "Of an ideal gas that is trapped at every collision, and then either leaves or takes this step, on 15 sites a nm².", "collisions_per_site_and_s_at_10_Pa": [15000.0, 14000.0, 13000.0], "log10_chance_per_collision": {"rev-vdW-DF2": [0.0, 0.0, 0.0], "r²SCAN+rVV10": [0.0, 0.0, 0.0], "optB88-vdW": [0.0, 0.0, 0.0], "RPBE": [-1.5, -2.1, -2.4], "range": [1.5, 2.1, 2.4], "range_without_RPBE": [0.0, 0.0, 0.0]}}}, "in_rev-vdW-DF2": {"apart": {"CH2NH*": "C to 1 Si; N to 2 Ta", "CHNH*": "C to 1 Si and 1 Ta; N to 1 Si and 1 Ta", "H*": "H to 1 Si and 1 Ta"}, "along_the_path": {"before": {"eV_against_the_top_on_the_structures_mesh": -0.56, "parting_C1–H2_Å": 1.13, "bonded": "C to 1 Si and 1 Ta; H to 1 Ta; N to 1 Si and 1 Ta"}, "top": {"eV_against_the_top_on_the_structures_mesh": 0.0, "parting_C1–H2_Å": 1.67, "bonded": "C to 1 Si and 1 Ta; H to 1 Ta; N to 1 Si and 1 Ta"}, "after": {"eV_against_the_top_on_the_structures_mesh": -0.32, "parting_C1–H2_Å": 2.56, "bonded": "C to 1 Si and 1 Ta; H to 1 Si and 1 Ta; N to 1 Si and 1 Ta"}}, "at_the_top": {"bonds_to_the_slab_Å": {"C1–Si(s)": [1.95], "C1–Ta(s)": [2.43], "H2–Ta(s)": [1.89], "N4–Si(s)": [1.87], "N4–Ta(s)": [2.34]}, "own_bonds_Å": {"C1–H3": 1.1, "C1–N4": 1.47, "N4–H5": 1.03}, "bader_charge_e": -1.72, "bader_charges_e": {"C1": -0.52, "H2": -0.22, "H3": 0.04, "N4": -1.39, "H5": 0.38}, "work_function_eV": {"clean": 4.94, "with_it": 4.58}, "d_band_centre_of_the_bonded_atoms_when_clean_eV": 0.59, "largest_move_of_a_slab_atom_Å": 0.26, "wavenumbers_cm-1": "935i 301 331 456 461 607 726 761 882 898 1144 1276 1506 2970 3367", "structure_Å": "C1 0.00 0.00 0.39; H2 -0.81 -1.44 0.23; H3 -0.46 0.13 1.38; N4 1.38 -0.52 0.50; H5 1.62 -0.80 1.46; Ta(s) -1.20 -0.88 -1.53; Si(s) -0.24 1.64 -0.64; Ta(s) 1.80 -2.06 -1.20; Si(s) 2.63 0.51 -0.44"}}, "notes": ["No barrier was sought between the gas and its adsorbed state."], "doubts": ["Some of these results are doubtful; see the notes after them."], "notes_on_the_results": {"doubts": ["CH2NH* moves an atom of the slab by 1.27 Å, so it doesn't simply lie on the face as that was cut."]}, "run_times": ["a search for a fragment's poses with the learned potential PET-MAD (92 atoms): 140 s on 16 vCPUs (AMD EPYC).", "a search for a step's saddles with the learned potential PET-MAD (92 atoms): 433 s on 16 vCPUs (AMD EPYC).", "rev-vdW-DF2 search for a saddle and its ends in our DFT code, with the learned potential PET-MAD choosing the steps (92 atoms): 700 s on 16 vCPUs (AMD EPYC).", "rev-vdW-DF2 relaxation of a slab in our DFT code (87 atoms): 36 s on 16 vCPUs (AMD EPYC).", "rev-vdW-DF2 single point on a slab in our DFT code, with a search for lower electronic states, 3 runs (87 to 92 atoms): 24 to 279 s each on 16 vCPUs (AMD EPYC).", "r²SCAN+rVV10 single point on a slab in our DFT code, with a search for lower electronic states, 2 runs (87 to 92 atoms): 109 to 192 s each on 16 vCPUs (AMD EPYC).", "optB88-vdW single point on a slab in our DFT code, with a search for lower electronic states, 2 runs (87 to 92 atoms): 45 to 67 s each on 16 vCPUs (AMD EPYC).", "RPBE single point on a slab in our DFT code, with a search for lower electronic states, 2 runs (87 to 92 atoms): 39 to 127 s each on 16 vCPUs (AMD EPYC).", "searches for saddles and their ends with a learned potential, and not DFT (92 atoms): 23 s on one shared H100.", "rev-vdW-DF2 force constants of an adsorbate by finite differences in our DFT code (92 atoms): 809 s on 16 vCPUs (Intel Xeon)."]}